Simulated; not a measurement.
{"formula": "ScMg3Ag", "space_group": "C2/m", "property": "Bader charges", "method": {"name": "r²SCAN, with Bader's analysis of the density", "program": "our DFT code", "known_error": "In our tests on over 100 crystals, our DFT code's and VASP's mean charges of an element differed by 0.01 e in the median, and by about 0.3 e at most, in perchlorates, where our DFT code's match a calculation with all the electrons."}, "notes": ["Sites are numbered by element in the order of the structure's list, and are given only where an element's atoms differ by 0.05 e or more.", "A Bader charge is not an oxidation state: in a salt it's usually smaller, and in an alloy it also counts how the atoms share the space.", "Our own script averages the atoms' charges, and gives any maximum of the density on a bond between two like atoms of a non-metal or metalloid to those atoms.", "Electrons between the atoms, as in an electride, count as an atom's unless the density has a maximum there."], "structure": {"cell": {"a": 14.128, "b": 4.892, "c": 6.298, "beta": 101.91}, "sites": [["Sc", "4i", 0.1013, 0, 0.4412], ["Mg", "4i", 0.099, 0, 0.9325], ["Mg", "4i", 0.3007, 0, 0.2938], ["Mg", "4i", 0.3169, 0, 0.7999], ["Ag", "4i", 0.4917, 0, 0.2581]], "relaxed_in": "r²SCAN", "starting_structure": "a calculated one from the Alexandria database"}, "values": {"mean_charges_e": {"Sc": 0.42, "Mg": 0.64, "Ag": -2.34}, "charges_of_unlike_sites_e": {"Mg1": 1.09, "Mg2": -0.05, "Mg3": 0.88}, "mean_basin_volumes_Å3": {"Sc": 22.5, "Mg": 15.1, "Ag": 38.6}}, "ground_state": {"method": "r²SCAN", "program": "our DFT code", "energy_above_hull_meV_per_atom": 91, "magnetic_order": "none"}, "run_times": {"this_property": ["Our DFT code, r²SCAN single point with Bader charges (10 atoms, 420 k-points): 10 s on 16 vCPUs (AMD EPYC)."]}}